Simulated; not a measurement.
{"formula": "BaTiO3", "space_group": "Pm-3m", "property": "relaxed structure and ground state", "method": {"name": "PBE0", "program": "dft", "in_general": "The crystal is relaxed with density functional theory in a plane-wave PAW code, using PBE0, a hybrid functional with a quarter of exact exchange, with spin. DFT starts from a learned potential's guess (PET-MAD or PET-OMat) where that lies near the starting structure, and from the starting structure too where the guess goes far. A few collinear magnetic orders are tried wherever a moment survives, and the relaxation keeps the starting symmetry unless such an order lowers it. All this is at 0 K, for perfectly ordered crystals, without zero-point energy, spin–orbit coupling, a Hubbard U or long-range dispersion forces. Here r²SCAN relaxes each crystal first and searches its magnetic orders. PBE0 then relaxes it again on a coarser k-mesh, and its energy is corrected to the usual mesh by the change that r²SCAN shows between the two. In HSE06, where we tested it, that leaves an error of about 2 meV per atom in an insulator, and up to 20 in a metal. Where both functionals give a crystal no moments and a gap of over 0.15 eV, and r²SCAN shows that the coarser mesh displaces its structure, that is corrected in the same way."}, "values": {"volume_Å3_per_atom": 12.58, "density_g_per_cm3": 6.16, "band_gap_eV": 4.0, "least_direct_gap_eV": 4.05, "magnetic_order": "none"}, "structure": {"cell": {"a": 3.977}, "sites": [["Ba", "1a", 0, 0, 0], ["Ti", "1b", 0.5, 0.5, 0.5], ["O", "3c", 0, 0.5, 0.5]], "relaxed_in": "PBE0", "starting_structure": "a calculated one from the Materials Project", "before_relaxation": {"space_group": "Pm-3m", "cell": {"a": 3.993}, "sites": [["Ba", "1a", 0, 0, 0], ["Ti", "1b", 0.5, 0.5, 0.5], ["O", "3c", 0, 0.5, 0.5]]}}, "measured": ["Measured at 298 K, in space group P4mm: a = 3.990 Å and c = 4.023 Å (Aimi et al., Journal of the Ceramic Society of Japan, 2020; COD 1559964). The relaxed volume is 1.8% smaller. The relaxed crystal is more symmetric than the measured one: its cell's shape differs by strains of up to 0.6%, and its atoms are displaced by up to 0.11 Å."], "notes_on_the_results": {"notes": ["Relaxed BaTiO₃: space group Pm-3m, 5 atoms in the primitive cell, 12.58 Å³ per atom, 6.16 g/cm³", "Neighbours: Ba has 12 O at 2.81 Å [BaO₁₂ cuboctahedron]. Ti has 6 O at 1.99 Å [TiO₆ octahedron]. O has 2 Ti at 1.99 Å (180° apart) and 4 Ba at 2.81 Å. The shortest Ba–Ti distance is 3.44 Å, Ba–Ba 3.98 Å and Ti–Ti 3.98 Å.", "Formation energy: −3.244 eV per atom, from bcc Ba (space group Im-3m), ω-Ti (space group P6/mmm; PBE0 puts this form 12 meV per atom lower than hcp Ti) and O₂ molecules.", "Magnetism: no moments.", "r²SCAN had relaxed the crystal to 12.74 Å³ per atom.", "Band gap (PBE0): 4.00 eV, indirect, from R to Γ. The least direct gap is 4.05 eV, at Γ. On this structure r²SCAN's gap is 2.20 eV, and its least direct gap is 2.30 eV."]}, "run_times": {"this_calculation": ["The learned potential PET-MAD, first guess at the structure, which DFT may not use (5 atoms): 10 s on 4 vCPUs (AMD EPYC).", "r²SCAN single point, 4 runs (5 atoms): from 1 s (5×5×5 k-mesh) to 5 s (686 k-points) on 4 vCPUs (AMD EPYC), summing to 11 s.", "r²SCAN relaxation (5 atoms, 128 k-points, 3 steps): 2 s on 4 vCPUs (AMD EPYC).", "PBE0 relaxation (5 atoms, 5×5×5 k-mesh, 4 steps): 17 s on 16 vCPUs (AMD EPYC).", "r²SCAN single point with band energies, 2 runs (5 atoms, 128 k-points): 1 s (bands at 4 k-points) and 4 s (bands at 44 k-points) on 4 vCPUs (AMD EPYC).", "PBE0 single point (5 atoms, 128 k-points): 3 s on 16 vCPUs (AMD EPYC).", "Together these used 7.2 vCPU-minutes."]}}